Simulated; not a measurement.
{"molecule": "ZrCp", "what": "The cross section and rate for the ionisation of (cyclopentadienyl)zirconium by electrons, with its polarisability, in the gas", "formula": "C5H5Zr", "ligands": {"Cp": "cyclopentadienyl"}, "about": "Each species is calculated as one molecule in vacuum, in its lowest form found. Molecules are chosen to fill series, and some have never been made.", "series": ["The ions of MCp, in the gas", "The ions of ZrX, in the gas", "The ions of ZrCpHₙ, in the gas", "The ions of ZrCpMeₙ, in the gas", "The ions of ZrCpFₙ, in the gas", "The ions of ZrCpClₙ, in the gas", "The ions of ZrCpBrₙ, in the gas", "The ions of ZrCp(NH2)ₙ, in the gas", "The ions of ZrCp(NMe2)ₙ, in the gas", "The ions of ZrCp(OH)ₙ, in the gas"], "method": {"structure": "The lowest form found of the neutral, a quartet, from starts that the learned potential OrbMol-v2 proposed. It was relaxed in ωB97X-D3(BJ), in PySCF.", "cross_section": "The binary-encounter-Bethe (BEB) model of Kim and Rudd (Phys. Rev. A 50, 3954), a formula with no fitted constant, on the binding and kinetic energies of Hartree–Fock orbitals from PySCF 2.15.1. Those are in def2-TZVP. The level with the largest share (100%) of the orbital that ωB97X-D3(BJ)'s ion lacks is moved to ωB97M-V's vertical ionisation energy, as is any that lies above that, and the others keep Hartree–Fock's energies, which are often too deep. The rates depend strongly on those levels, so they're rougher than the peak. It's the total over all the ions that a collision gives, but leaves out excitation followed by autoionisation. Orbitals of like energies are listed together. Atoms beyond Ne have that basis uncontracted, and SBKJC core potentials, after Huo and Kim (Chem. Phys. Lett. 319, 576). Ionisation from those cores is left out.", "on_G₀W₀'s_levels": "The same sum, on ωB97X-D3(BJ)'s orbitals in that basis, with their binding energies from PySCF's G₀W₀ (density-fitted, by analytic continuation), and with no level moved. Each estimates a band of the photoelectron spectrum, without spin–orbit coupling, though beyond about 20 eV a real band often breaks up into satellites. Levels that DFT puts deeper than 40 eV only keep DFT's energies, and are marked so. A level's make-up is Löwdin's, in the free atoms' orbitals. Each spin has levels of its own, which only roughly stand for the ion's multiplets.", "dipole_and_polarisability": "ωB97M-V without its VV10 term, in PySCF, with all electrons in x2c-TZVPPall and diffuse functions. The polarisability is the electronic part alone, from the dipole in small static fields."}, "checks_against_measurements": ["On 1 measured peak cross section of a transition metal's compound, BEB on Hartree–Fock's levels is off by 0.30 Å² (2.0%), but that is too few to judge. BEB on G₀W₀'s levels is off by 9.7%.", "The rates, and the cross sections away from the peak, aren't checked.", "On 23 measured first photoelectron bands of transition metals' compounds (mostly closed shells), G₀W₀ is off by a mean of 0.25 eV (2.6%) and at most 0.7 eV, which passes the limit of 5% that was set beforehand. Their deeper levels aren't checked.", "On 16 measured polarisabilities (of hydrides, halides, three metallocenes and OsO4), ωB97M-V is off by a mean of 0.31 Å³ (3.6%), which passes the limit of 6% that was set beforehand, as do its trends. It had no case like this one, so this counts as unchecked."], "doubts": ["Some of these results are doubtful; see the notes after them."], "vertical_ionisation_energy_eV": {"ωB97M-V": 5.34, "PBE0-D3(BJ)": 5.48, "r²SCAN-D4": 5.49, "B2GP-PLYP-D3(BJ)": 5.32, "CCSD(T)": 5.43}, "Hartree–Fock_orbitals_[binding_eV,kinetic_eV,electrons]": [[5.5, 8.9, 1], [6.8, 34.8, 2, "moved to the ionisation energy"], [9.2, 29.8, 2], [9.6, 29.6, 2], [14.5, 26.3, 2], [14.5, 36.8, 4], [15.3, 34.3, 4], [19.5, 26.1, 2], [20.4, 35.6, 4], [26.4, 41.4, 4], [31.8, 39.9, 2], [37.6, 41.3, 2], [40.2, 39.3, 2], [41.2, 39.9, 2], [65.9, 27.6, 1], [67.8, 27.2, 1], [305.7, 435.9, 10]], "BEB_cross_section_Å²": {"8 eV": 2.76, "10 eV": 4.6, "12 eV": 6.45, "15 eV": 8.6, "20 eV": 11.9, "30 eV": 16.0, "50 eV": 18.6, "70 eV": 18.7, "100 eV": 17.5, "200 eV": 13.3, "500 eV": 7.59, "1000 eV": 4.55}, "its_peak": {"eV": 60, "Å²": 18.8}, "BEB_rate_coefficient_for_Maxwellian_electrons_m³_per_s": {"kT = 2 eV": {"value": 6e-15, "with_the_methods'_highest_and_lowest_ionisation_energies": [5.6e-15, 6e-15]}, "kT = 3 eV": {"value": 2.1e-14, "with_the_methods'_highest_and_lowest_ionisation_energies": [2e-14, 2.1e-14]}, "kT = 5 eV": {"value": 6.6e-14, "with_the_methods'_highest_and_lowest_ionisation_energies": [6.5e-14, 6.7e-14]}, "kT = 10 eV": {"value": 2e-13, "with_the_methods'_highest_and_lowest_ionisation_energies": [2e-13, 2e-13]}}, "on_G₀W₀'s_levels": {"G₀W₀_levels_[binding_eV,kinetic_eV,electrons,make-up]": [[5.5, 34.5, 2, "89% Zr 4d"], [5.8, 12.8, 1, "79% Zr 5s"], [8.8, 31.5, 2, "85% C 2p"], [9.2, 31.4, 2, "84% C 2p"], [12.9, 27.3, 2, "90% C 2p"], [13.0, 37.2, 4, "78% C 2p"], [13.7, 35.1, 4, "70% C 2p, 27% H 1s"], [17.4, 26.4, 2, "56% C 2p, 30% H 1s"], [17.9, 36.4, 4, "48% C 2p, 25% C 2s"], [22.3, 42.1, 4, "54% C 2s, 29% C 2p"], [26.6, 40.3, 2, "61% C 2s, 22% C 2p"], [33.8, 41.0, 2, "99% Zr 4p"], [35.5, 39.9, 4, "96% Zr 4p"], [59.0, 27.6, 2, "97% Zr 4s", "DFT's"], [279.5, 435.4, 10, "99% C 1s", "DFT's"]], "BEB_cross_section_Å²": {"8 eV": 2.16, "10 eV": 4.0, "12 eV": 5.81, "15 eV": 8.44, "20 eV": 12.3, "30 eV": 17.1, "50 eV": 20.2, "70 eV": 20.3, "100 eV": 19.0, "200 eV": 14.4, "500 eV": 8.24, "1000 eV": 4.94}, "its_peak": {"eV": 60, "Å²": 20.4}, "BEB_rate_coefficient_for_Maxwellian_electrons_m³_per_s": {"kT = 2 eV": 4.9e-15, "kT = 3 eV": 1.8e-14, "kT = 5 eV": 6.4e-14, "kT = 10 eV": 2.1e-13}, "agreement": "Its first level, at 5.51 eV, is 3% above ωB97M-V's vertical ionisation energy without its spin–orbit shift. Its peak is 8% above that on Hartree–Fock's levels, and its rate at kT = 3 eV is 11% below theirs."}, "in_ωB97M-V": {"dipole_moment_D": 1.58, "mean_polarisability_Å³": 30.4}, "atoms_in_ωB97X-D3(BJ)_Å": "Zr 0.000 0.000 0.000; C 0.393 2.309 0.581; C 1.524 1.865 -0.152; C 1.100 1.563 -1.473; C -0.293 1.821 -1.556; C -0.730 2.282 -0.287; H 0.388 2.616 1.616; H 2.531 1.775 0.227; H 1.728 1.204 -2.275; H -0.911 1.692 -2.432; H -1.740 2.566 -0.027", "notes_on_the_results": {"doubts": ["The doublet of ZrCp lies too close to its quartet to be sure of its spin."]}, "run_times": ["ωB97X-D3(BJ) relaxations of a neutral species, with its vibrations, and its single points in four functionals and with spin–orbit coupling, and its ions at that structure, its Hartree–Fock orbitals and its dipole in small fields, in PySCF (11 atoms): 787 s on 8 vCPUs (AMD EPYC).", "ωB97X-D3(BJ) single points of a neutral and its cation, with the neutral's Hartree–Fock orbitals and G0W0 levels, in PySCF (11 atoms): 145 s on 4 vCPUs (Intel Xeon)."]}